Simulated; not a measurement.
{"formula": "BaCu3S3", "space_group": "R-3", "property": "plasma frequency and Fermi velocity", "method": {"name": "r²SCAN", "program": "The DFT code and BoltzTraP2 26.3.1", "known_error": "In our tests on 28 metals, its plasma frequencies missed the measured ones by 13% in the median and were mostly too high, most of all in the magnets Fe and FeSn, at 1.7 and 2.6 times the measured."}, "notes": ["BoltzTraP2 interpolated the bands from 332 irreducible k-points. The sums over the Fermi surface are at 300 K, without spin–orbit coupling. The plasma frequency is Drude's, unscreened. All electrons are taken to have one mean free path λ, which isn't calculated. Correlations that make electrons heavier are left out."], "caution": "The crystal's structure or ground state is in some doubt; see the notes after the results.", "structure": {"cell": {"a": 6.699, "c": 22.101}, "sites": [["Ba", "6c", 0, 0, 0.1667], ["Cu", "18f", 0.0003, 0.3358, 0.6261], ["S", "18f", 0.0001, 0.3305, 0.4019]], "relaxed_in": "r²SCAN", "starting_structure": "a calculated one from the Alexandria database"}, "values": {"plasma_frequency_eV": 2.13, "rms_fermi_velocity_1e5_m_per_s": 2.42, "resistivity_times_mean_free_path_1e-16_ohm_m2": 28.3, "lowest_plasma_frequency_eV": 1.06, "highest_plasma_frequency_eV": 2.5, "resistivity_times_mean_free_path_along_best_axis_1e-16_ohm_m2": 20.8, "resistivity_times_mean_free_path_along_worst_axis_1e-16_ohm_m2": 101}, "ground_state": {"method": "r²SCAN", "program": "dft", "energy_above_hull_meV_per_atom": 67, "magnetic_order": "none"}, "notes_on_the_results": {"notes": ["The plasma frequency is 2.50 eV in the ab plane and 1.06 along c, with a root mean square of 2.13. On their own k-mesh, these sums have 0.61 states per eV and atom at the Fermi level.", "The resistivity times λ is 20.8 × 10⁻¹⁶ Ω m² in the ab plane and 101 along c, with a harmonic mean of 28.3.", "The remaining notes are on the crystal's structure and ground state.", "The crystal lies 67 meV per atom above another structure of this formula, one from Alexandria in space group Pm-3n."]}, "run_times": {"this_property": ["r²SCAN single point with band energies, 5 runs (14 atoms, 196 k-points): from 9 s (bands at 120 k-points) to 48 s (bands at 332 k-points) on 16 vCPUs, summing to 2.4 min.", "BoltzTraP2, band interpolation and Boltzmann transport, 3 runs (14 atoms, 5 bands): from 3 s (43 irreducible k-points) to 3 s (332 irreducible k-points) on 4 vCPUs (AMD EPYC), summing to 9 s.", "Together these used 39 vCPU-minutes."]}}